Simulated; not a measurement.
{"formula": "Zr2CoPd", "space_group": "C2/m", "property": "a calculation that gave no result", "of": {"calculation": "a calculation of field gradients", "settings": {"element": "Co", "spin_orbit": false}}, "method": {"name": "a calculation of field gradients, for the crystal as relaxed in r²SCAN", "program": "dft"}, "notes": ["The remaining notes are on the crystal's structure and ground state.", "r²SCAN puts the magnetic metals Cr, Fe and Co too low in energy beside many of their compounds, so one that has been made can seem unstable, most of all where that element is among its competing phases.", "r²SCAN can give a metal moments that are too large, or that the real one lacks, and can choose the wrong order."], "structure": {"cell": {"a": 13.149, "b": 3.216, "c": 8.653, "beta": 129.73}, "sites": [["Zr", "4i", 0.1337, 0, 0.2418], ["Zr", "4i", 0.1466, 0, 0.787], ["Co", "4i", 0.4122, 0, 0.0361], ["Pd", "4i", 0.4105, 0, 0.5395]], "relaxed_in": "r²SCAN", "starting_structure": "a guess, made by putting other elements into another crystal's structure, and relaxing or resizing it with learned potentials"}, "ground_state": {"method": "r²SCAN", "program": "dft", "energy_above_hull_meV_per_atom": 4, "magnetic_order": "antiferromagnetic"}, "notes_on_the_results": {"notes": ["The electrons settled in another state when they were calculated again."]}, "run_times": {"this_calculation": ["r²SCAN single point with electric field gradients, 5 runs (8 atoms, spin-polarised): from 4.7 min (1,440 k-points) to 11 min (3,000 k-points) on 16 vCPUs (AMD EPYC), summing to 37 min."]}}